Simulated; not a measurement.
{"formula": "Zr5NiSb9", "space_group": "P4/n", "property": "relaxed structure and formation energy", "method": {"name": "r²SCAN", "program": "dft", "known_error": "On compounds other than oxides and halides in our tests, it missed measured formation enthalpies by 0.06 eV per atom and volumes by 1.6% on average. Its competing phases and elements may have used one too. Put on one zero, their energies agreed within 0.13 meV per atom in nine of ten, but about one magnetic run in fifty ended in another state."}, "notes": ["A learned potential took the relaxation's first steps, and DFT finished it. No distortion of lower symmetry was looked for, except any that an order of spins or orbitals brings, so the crystal may be unstable against one.", "The values with spin–orbit coupling rest on a further run, with no atom moved. All the others leave it out.", "The hull is built from a list of measured and predicted phases of these elements, in the same method. Most of those were relaxed by a learned potential and then loosely by DFT, which in a few left the potential's cell as it was.", "In our tests the cohesive energies of 22 transition metals missed by 0.4 eV per atom on average, and a compound carries its elements' errors in proportion.", "The states at the Fermi level are averaged over about 0.1 eV.", "A label such as Zr1 counts that element's sites, in the structure's order.", "The formation energy is relative to ω-Zr (lower in r²SCAN than its usual form), ferromagnetic fcc Ni and rhombohedral Sb.", "Our list of phases has no other structure of this formula, so none was compared."], "structure": {"origin_choice": 2, "cell": {"a": 8.866, "c": 8.813}, "sites": [["Zr", "2c", 0.25, 0.25, 0.2561], ["Zr", "8g", 0.047, 0.6471, 0.266], ["Ni", "2a", 0.25, 0.75, 0], ["Sb", "2c", 0.25, 0.25, 0.6092], ["Sb", "8g", 0.023, 0.165, 0.0008], ["Sb", "8g", 0.0511, 0.6515, 0.6166]], "relaxed_in": "r²SCAN", "before_relaxation": {"source": "a calculated one from the Materials Project", "space_group": "P4/n", "origin_choice": 2, "cell": {"a": 8.895, "c": 8.854}, "sites": [["Zr", "2c", 0.25, 0.25, 0.2559], ["Zr", "8g", 0.0461, 0.6466, 0.2662], ["Ni", "2a", 0.25, 0.75, 0], ["Sb", "2c", 0.25, 0.25, 0.6073], ["Sb", "8g", 0.0232, 0.1659, 0.001], ["Sb", "8g", 0.052, 0.6521, 0.615]]}}, "values": {"formation_energy_eV_per_atom": -0.638, "energy_above_hull_meV_per_atom": 28, "cohesive_energy_eV_per_atom": 4.37, "band_gap_eV": 0.0, "states_at_fermi_level_per_eV_per_atom": 0.39, "unenhanced_sommerfeld_coefficient_mJ_per_K2_per_mol_of_atoms": 0.92, "density_g_per_cm3": 7.72, "volume_Å3_per_atom": 23.09, "magnetic_order": "none", "formation_energy_with_spin_orbit_eV_per_atom": -0.638, "band_gap_with_spin_orbit_eV": 0.0, "states_at_fermi_level_with_spin_orbit_per_eV_per_atom": 0.41, "dimensions_of_bonding": 3, "is_polar": false, "nearest_neighbours_Å": {"Ni–Sb": 2.53, "Zr–Sb": 2.95}, "neighbours": {"Zr1": "9 Sb (4 at 3.02 and 5 at 3.11 Å)", "Zr2": "8 Sb at 2.95 to 3.20 Å and 1 Ni at 3.09 Å", "Ni": "4 Sb at 2.53 Å and 4 Zr at 3.09 Å", "Sb1": "5 Zr (4 at 3.00 and 1 at 3.11 Å) and 4 Sb at 3.44 Å", "Sb2": "1 Ni at 2.53 Å, 4 Zr at 2.95 to 3.20 Å and 3 Sb (1 at 2.95 and 2 at 3.04 Å)", "Sb3": "5 Zr at 2.97 to 3.09 Å and 4 Sb (1 at 3.44, 2 at 3.46 and 1 at 3.50 Å)"}, "shortest_distances_of_other_pairs_Å": {"Zr–Zr": 3.94}, "lowest_mixture_of_other_formulas": [{"formula": "Zr5Sb9", "space_group": "P4/n", "share_of_atoms": 0.467, "formation_energy_eV_per_atom": -0.663, "structure_is_by_analogy": true}, {"formula": "ZrSb2", "space_group": "Pnnm", "share_of_atoms": 0.35, "formation_energy_eV_per_atom": -0.637, "structure_is_from": "the Materials Project"}, {"formula": "Zr3Ni4Sb4", "space_group": "I-42m", "share_of_atoms": 0.183, "formation_energy_eV_per_atom": -0.731, "structure_is_from": "OQMD"}], "energy_above_that_mixture_meV_per_atom": 28}, "notes_on_the_results": {"notes": ["The relaxed crystal is itself among the listed phases, one from the Materials Project, and the Materials Project or the COD lists a sample in its space group.", "No lower state came from starting with parallel or opposed spins."]}, "run_times": {"relaxation_and_ground_state": ["The learned potential PET-OMat, first guess at the structure, which DFT may not use (30 atoms): 8 s on 4 vCPUs (AMD EPYC).", "r²SCAN single point, 13 runs: from 11 s (30 atoms, 54 k-points, light settings) to 65 s (30 atoms, 54 k-points, spin-polarised, light settings) on 16 vCPUs (AMD EPYC), summing to 6.5 min.", "r²SCAN relaxation (30 atoms, 54 k-points, 5 steps): 24 s on 16 vCPUs (AMD EPYC).", "r²SCAN single point with band energies (30 atoms, 96 k-points, bands at 68 k-points): 51 s on 16 vCPUs (AMD EPYC).", "r²SCAN single point with density of states (30 atoms, 36 k-points, 288-point k-mesh for the density of states): 32 s on 16 vCPUs (AMD EPYC).", "r²SCAN+SOC single point with density of states (30 atoms, 36 k-points, 288-point k-mesh for the density of states): 1.7 min on 16 vCPUs (Intel Xeon).", "Together these used 2.7 vCPU-hours."]}}